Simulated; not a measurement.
{"formula": "Mg2Zn5Ga4", "space_group": "Immm", "property": "optical response and colour of a metal", "method": {"name": "r²SCAN", "program": "dft", "known_error": "In our tests on 21 metals, its reflectance near 633 nm missed the measured one by 4 percentage points in the median, but by 19 to 28 in copper, TiN and AuAl₂, and in an earlier test by 38 in VN."}, "notes": ["The spectrum is that of independent particles, without local fields or spin–orbit coupling. The free electrons' damping isn't calculated, but taken as 0.1 eV. The transitions between bands are smeared by 0.1 eV, and their lifetimes, which would smooth peaks and dips, are left out.", "A reflectance is a flat surface's at normal incidence, and the colour is that of its mirror reflection in daylight. They and ε are means over polarisations. The film is free-standing and has that mean ε, and the sunlight is AM1.5G. The sphere is far smaller than the wavelength, and a value for a range is a mean over photon energy.", "The lowest plasmon is taken as the first energy at which ε₁ rises through zero with an ε₂ under 2, or under 5 if that zero is sharp. The strongest peak of energy loss can lie far higher. Over 8 eV ε₁ often grazes zero, so the plasmon can be many eV wide, and another zero could have counted. Its energy hasn't been tested against measurement."], "structure": {"cell": {"a": 4.842, "b": 7.776, "c": 10.258}, "sites": [["Mg", "4g", 0, 0.2009, 0], ["Zn", "2b", 0, 0.5, 0.5], ["Zn", "8m", 0.2491, 0, 0.3704], ["Ga", "8l", 0, 0.294, 0.3081]], "relaxed_in": "r²SCAN", "starting_structure": "a calculated one from the Alexandria database"}, "values": {"unscreened_plasma_energy_of_free_electrons_eV": 5.12, "polarisation_of_plasmon_and_onset": "none, as they are those of the mean ε", "lowest_plasmon_eV": 13.0, "interband_onset_eV": null, "reflectance_percent": {"450 nm": 78, "550 nm": 76, "633 nm": 76, "650 nm": 75}, "permittivity_at_633_nm": {"ε1": -25, "ε2": 43}, "interband_ε2": {"0.5 eV": 108, "0.75 eV": 99, "1 eV": 80, "1.25 eV": 63, "1.5 eV": 54, "2 eV": 41, "3 eV": 14, "5 eV": 2.4}, "plasmonic_quality_−ε1/ε2_at_633_nm": 0.57, "colour_CIELAB": {"L*": 90, "a*": 0, "b*": -1, "C*": 1}, "sunlight_absorbed_by_an_opaque_piece_percent": 24, "daylight_through_a_10_nm_film_percent": 9, "width_of_hyperbolic_range_eV": 0.0, "absorption_of_a_small_sphere_in_water_um2_per_um3": {"400 to 700 nm": 6.4, "700 to 1350 nm": 2.3}, "mean_interband_ε2_from_800_to_2500_nm": 80}, "ground_state": {"method": "r²SCAN", "program": "dft", "energy_above_hull_meV_per_atom": 90, "magnetic_order": "none"}, "notes_on_the_results": {"notes": ["With the transitions between bands, the lowest plasmon lies at 13.00 eV, where the mean ε₁ rises through zero and ε₂, with the free electrons' part, is 0.35.", "The mean ε₂ of the transitions between bands is already over 1 at 0.3 eV, the lowest energy that is looked at, so no onset is given. A clear window, in which it stays under 1 just above the plasmon, is looked for only where the plasmon lies under 5 eV.", "At 633 nm, depending on the polarisation, it reflects 77% along a, 76% along b and 74% along c, a contrast of 3 points.", "The absorption of a small sphere of it in water has no strong, clear peak between 0.5 and 5 eV, but rises to 64 μm² per μm³ by 5 eV. The sphere's plasmon needs ε₁ near −3.5 and a small ε₂."]}, "run_times": {"this_property": ["r²SCAN single point with independent-particle optics (11 atoms, 288 k-points, 144-point k-mesh for the optics, 126 bands, k·p interpolation between the k-points): 87 s on 4 vCPUs (AMD EPYC)."]}}